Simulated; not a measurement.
{"formula": "CoPd6Pt", "space_group": "C2/m", "property": "relaxed structure and formation energy", "method": {"name": "r²SCAN", "program": "dft", "known_error": "On magnetic metals in our tests, it missed measured formation enthalpies by 0.08 eV per atom and volumes by 2% on average. Its competing phases and elements may have used any of our builds. Put on one zero, their energies agreed within 0.13 meV per atom in nine of ten, but about one magnetic run in fifty ended in another state."}, "notes": ["A learned potential took the relaxation's first steps, and DFT finished it. No distortion of lower symmetry was looked for, except any that an order of spins or orbitals brings, so the crystal may be unstable against one.", "The values with spin–orbit coupling rest on a further run, with no atom moved and the spins started along c. All the others leave it out.", "The hull is built from a list of measured and predicted phases of these elements, in the same method. Most of those were relaxed by a learned potential and then loosely by DFT, which in a few left the potential's cell as it was.", "In our tests the cohesive energies of 22 transition metals missed by 0.4 eV per atom on average, and a compound carries its elements' errors in proportion.", "The states at the Fermi level are averaged over about 0.1 eV.", "A label such as Pd1 counts that element's sites, in the structure's order.", "The formation energy is relative to ferromagnetic fcc Co (lower in r²SCAN than its usual form), fcc Pd (ferromagnetic in r²SCAN, unlike the real metal; the moments lower that metal by about 10 meV per Pd atom) and fcc Pt.", "Our list of phases has no other structure of this formula, so none was compared.", "r²SCAN puts the magnetic metals Cr, Fe and Co too low in energy beside many of their compounds, so one that has been made can seem unstable, most of all where that element is among its competing phases. In our tests, the formation energies of CoSb, Co₂P, Zr₂Co, HfCo₂, FeGe, FeSi and Cr₃Si lay about 0.1 to 0.2 eV per atom above measured ones, but those of Pt's alloys with Cr or Fe (CrPt₃, FePt, FePt₃ and Fe₃Pt) lay about as far below.", "r²SCAN can give a metal moments that are too large, or that the real one lacks, and can choose the wrong order."], "structure": {"cell": {"a": 8.679, "b": 3.888, "c": 7.755, "beta": 116.57}, "sites": [["Co", "2a", 0, 0, 0], ["Pd", "4i", 0.2484, 0, 0.3702], ["Pd", "4i", 0.2505, 0, 0.8782], ["Pd", "4i", 0.4993, 0, 0.7566], ["Pt", "2c", 0, 0, 0.5]], "relaxed_in": "r²SCAN", "before_relaxation": {"source": "a calculated one from the Alexandria database", "space_group": "C2/m", "cell": {"a": 8.753, "b": 3.9, "c": 7.84, "beta": 116.7}, "sites": [["Co", "2a", 0, 0, 0], ["Pd", "4i", 0.2491, 0, 0.37], ["Pd", "4i", 0.2506, 0, 0.8789], ["Pd", "4i", 0.4985, 0, 0.7573], ["Pt", "2c", 0, 0, 0.5]]}}, "values": {"formation_energy_eV_per_atom": -0.017, "energy_above_hull_meV_per_atom": 28, "cohesive_energy_eV_per_atom": 4.39, "band_gap_eV": 0.0, "states_at_fermi_level_per_eV_per_atom": 1.11, "unenhanced_sommerfeld_coefficient_mJ_per_K2_per_mol_of_atoms": 2.61, "density_g_per_cm3": 12.66, "volume_Å3_per_atom": 14.63, "magnetic_order": "ferromagnetic", "kind_of_order_is_decided_in_this_method": true, "net_moment_μB_per_formula_unit": 4.52, "formation_energy_with_spin_orbit_eV_per_atom": -0.018, "band_gap_with_spin_orbit_eV": 0.0, "states_at_fermi_level_with_spin_orbit_per_eV_per_atom": 1.12, "dimensions_of_bonding": 3, "is_polar": false, "nearest_neighbours_Å": {"Pd–Pd": 2.69, "Co–Pd": 2.71, "Pd–Pt": 2.76}, "neighbours": {"Co": "12 Pd (6 at 2.71, 2 at 2.73 and 4 at 2.74 Å) [cuboctahedron]", "Pd1": "1 Co at 2.71 Å, 8 Pd at 2.73 to 2.81 Å and 3 Pt at 2.76 Å [cuboctahedron]", "Pd2": "8 Pd at 2.69 to 2.75 Å, 3 Co (1 at 2.73 and 2 at 2.74 Å) and 1 Pt at 2.76 Å [cuboctahedron]", "Pd3": "8 Pd at 2.69 to 2.81 Å, 2 Co at 2.71 Å and 2 Pt at 2.78 Å [cuboctahedron]", "Pt": "12 Pd (8 at 2.76 and 4 at 2.78 Å) [cuboctahedron]"}, "shortest_distances_of_other_pairs_Å": {"Co–Pt": 3.88, "Co–Co": 3.89, "Pt–Pt": 3.89}, "lowest_mixture_of_other_formulas": [{"formula": "CoPd8", "space_group": "I4/mmm", "share_of_atoms": 0.562, "formation_energy_eV_per_atom": -0.021, "structure_is_from": "OQMD"}, {"formula": "CoPdPt2", "space_group": "P4/mmm", "share_of_atoms": 0.25, "formation_energy_eV_per_atom": -0.133, "structure_is_by_analogy": true}, {"formula": "Pd", "share_of_atoms": 0.188}], "energy_above_that_mixture_meV_per_atom": 28}, "run_times": {"relaxation_and_ground_state": ["The learned potential PET-OMat, first guess at the structure, which DFT may not use (8 atoms): 10 s on 4 vCPUs (AMD EPYC).", "r²SCAN single point, 2 runs (8 atoms): 14 s (400 k-points, light settings) and 17 s (100 k-points, spin-polarised) on 4 vCPUs (AMD EPYC).", "r²SCAN single point, 16 runs (spin-polarised): from 12 s (8 atoms, 400 k-points, light settings) to 2.8 min (32 atoms, 144 k-points, light settings) on 16 vCPUs (AMD EPYC), summing to 14 min.", "r²SCAN relaxation, 4 runs (spin-polarised, 4 steps): from 23 s (8 atoms, 375 k-points) to 3.7 min (32 atoms, 216 k-points) on 16 vCPUs (AMD EPYC), summing to 6.5 min.", "r²SCAN single point with band energies (8 atoms, 810 k-points, bands at 514 k-points, spin-polarised): 47 s on 16 vCPUs (AMD EPYC).", "r²SCAN single point with density of states (8 atoms, 192 k-points, 1,536-point k-mesh for the density of states, spin-polarised): 22 s on 16 vCPUs (AMD EPYC).", "r²SCAN+SOC single point with density of states (8 atoms, 192 k-points, 1,536-point k-mesh for the density of states): 83 s on 16 vCPUs (AMD EPYC).", "Together these used 6.3 vCPU-hours."]}}